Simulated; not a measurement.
{"formula": "Rb2CaSn2S4", "space_group": "C2/m", "property": "orbital make-up of the electronic states", "method": {"name": "r²SCAN+rVV10, with Löwdin's projections of the states", "program": "our DFT code", "known_error": "In our tests on 61 crystals, our DFT code and VASP agreed within 0.05 eV on a centre and 1 point on a share nine times in ten, but another choice of orbitals often changes a share by 10 to 60% of itself, and typically moves a centre by 0.1 eV, or by 0.3 for an early metal's d and 0.7 for a metal's p."}, "notes": ["Our DFT code projects the states on free atoms' orbitals, made orthogonal by Löwdin's method, and our own script averages over energy, so counts and shares are approximate.", "A shell's centre is the mean energy of the middle 80% of its filled states, over all its element's atoms, and its marks are the means around their 10% and 90% points. Its count includes its share of the bonds, so a formally empty shell has one too.", "Energies are from the valence-band top, and states are counted down to −17 eV. A shell may have gaps between its marks, so its centre is a mean and needn't be a level. Weight in a distant band can pull a mark far out, and the centre too.", "The shares of the highest filled and the lowest empty state are means over any states that are degenerate with them. Those within 0.3 eV can differ, since a flatter band nearby can outweigh that state.", "The rest of the states lies in shells that aren't named, such as most elements' outer s, or in no orbital, as between the atoms. Most metals' empty p shells aren't projected on, so their neighbours' counts and shares take in part of that weight.", "The empty d shell of Ca is projected on for the shares, and not for the counts.", "The d shell of Ca is wide enough to take in part of the neighbours' states, so its weight in the filled states can be too high.", "These states are calculated without spin–orbit coupling, which would split Rb 4p and Sn 5p.", "The remaining notes are on the crystal's structure and ground state.", "The gap in r²SCAN+rVV10 is typically 20 to 30% too narrow, by our tests."], "structure": {"cell": {"a": 17.164, "b": 4.036, "c": 8.418, "beta": 118.05}, "sites": [["Rb", "4i", 0.1137, 0, 0.5399], ["Ca", "2a", 0, 0, 0], ["Sn", "4i", 0.3066, 0, 0.9453], ["S", "4i", 0.1814, 0, 0.2433], ["S", "4i", 0.4603, 0, 0.1979]], "relaxed_in": "r²SCAN+rVV10", "starting_structure": "a calculated one from the Alexandria database"}, "values": {"filled_shells": {"Rb 4p": {"electrons_per_atom": 6.0, "centre_eV": -11.98, "lower_mark_eV": -12.4, "upper_mark_eV": -11.8}, "Sn 5s": {"electrons_per_atom": 1.6, "centre_eV": -6.51, "lower_mark_eV": -11.4, "upper_mark_eV": -0.8}, "Sn 5p": {"electrons_per_atom": 2.1, "centre_eV": null, "lower_mark_eV": null, "upper_mark_eV": -1.5}, "S 3p": {"electrons_per_atom": 5.0, "centre_eV": -2.93, "lower_mark_eV": -4.9, "upper_mark_eV": -1.7}}, "shares_within_0.3_eV_of_the_valence_band_top_percent": {"S 3p": 48, "Sn 5s": 33, "Sn 5p": 11, "Ca 3d": 2, "the rest": 7}, "shares_within_0.3_eV_of_the_conduction_band_bottom_percent": {"Sn 5p": 51, "S 3p": 13, "Sn 5s": 12, "Ca 3d": 1, "the rest": 23}, "shares_of_the_highest_filled_state_percent": {"S 3p": 51, "Sn 5s": 33, "Sn 5p": 10, "Ca 3d": 1, "the rest": 5}, "shares_of_the_lowest_empty_state_percent": {"Sn 5p": 52, "Sn 5s": 9, "S 3p": 9, "Ca 3d": 1, "the rest": 28}}, "ground_state": {"method": "r²SCAN+rVV10", "program": "our DFT code", "energy_above_hull_meV_per_atom": 33, "magnetic_order": "none"}, "notes_on_the_results": {"notes": ["Part of Sn 5p lies far down, among the s bands, which pull its lower mark down to −12.7 eV, and can pull its centre too, which comes out at −4.69 eV, so neither is given as a value.", "The highest energy at which Rb 4p holds most of the states is −11.67 eV, and the next band begins 3.65 eV above that."]}, "run_times": {"this_property": ["Our DFT code, r²SCAN+rVV10 single point with density of states, 2 runs (9 atoms, 196 k-points, 1,568-point k-mesh for the density of states): 60 to 75 s each on 16 vCPUs (Intel Xeon).", "Of these, the runs added for the analysis of the shells (methods run: r²SCAN+rVV10) used 20 vCPU-minutes.", "Of these, the runs added for the analysis of the band edges (methods run: r²SCAN+rVV10) used 16 vCPU-minutes.", "A calculation may also rest on runs that weren't added for it."]}}